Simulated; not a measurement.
{"property": "capture of carriers at a defect's level", "host": "monoclinic HfO₂", "formula": "HfO2", "space_group": "P2_1/c", "defect": "S on a site of O next to Si on a site of Hf", "symbol": "S_O–Si_Hf", "level": "(0/-1)", "lies_on": "site 1 of O's 2 kinds (4 Hf at a mean 2.20 Å in the crystal)", "method": "Every value is calculated by DFT, and not measured, in our plane-wave PAW DFT code. Each is under its method's name: the screened hybrid HSE06; DD-r²SCAN, which is r²SCAN with a share of 1/ε∞ = 0.22 of unscreened exact exchange; the middle-range hybrid HISS; or plain r²SCAN, whose gap is too narrow. The cell has 144 sites, on r²SCAN's lattice, with one mean-value k-point and smooth cutoffs centred on 510 eV (HSE06 and HISS) and 540 eV (DD-r²SCAN and r²SCAN). Each charge's start came from a search of many sites, shapes and spins in r²SCAN and HSE06, on an earlier build. HSE06 relaxed those starts. To find two states that a downhill path joins, one charge's structure is then given the other charge and relaxed. Each method relaxed both states at those spins, and followed each along the line through the minima, with closed shells kept unpolarised. Lower electronic states were searched for at both minima's structures, and not at the other points. The points take a looser SCF tolerance than the default, which moved a test's energy by under 0.2 meV. Where the carrier leaves its orbital on the defect, the difference of the two curves is extended as a straight line. Levels have Kumagai and Oba's correction (Phys. Rev. B 89, 195205), and count from that method's own band edges. The ions beyond the cell are added, as a second vibration that a point charge displaces, to the relaxation energies, Huang–Rhys factors, light, barriers and cross-sections. Cross-sections follow Alkauskas, Yan and Van de Walle (Phys. Rev. B 90, 075202), on each method's anharmonic curves. All take HSE06's electron–phonon coupling with the bands within 26 meV of the edge, uncorrected for the cell's charge, and a point charge's Sommerfeld factor at HSE06's harmonic mean mass. That analysis is by our own code. There is no spin–orbit coupling, dispersion term, vibrational entropy or narrowing of the gap by vibrations.", "lab_check": {"result": "This kind missed most of the marks that were set before it was compared with measurements. Only its levels passed. The figures are HSE06's, mostly for Si, Ge and GaN, and no gate oxide or silicon nitride was checked.", "levels": "Passed in HSE06 and DD-r²SCAN, and missed in the other two. 55 of 57 were found, and missed by 0.13 eV on average (10% of the gap), and by up to 0.67. DD-r²SCAN's missed by 0.13, HISS's by 0.18 and r²SCAN's by 0.28. Differences within a host missed by 0.14 eV, which is 90% of their mean size, though those over 0.2 eV had the right sign in 93% of pairs. The only three in oxides (Ga₂O₃ and ZnO) were all about 0.4 eV too shallow (34 to 71% of their depth). HSE06's gaps of GaN and AlN are 8% too narrow, and the other hybrids' 5 to 16% too wide. Oxides' gaps may be further off.", "relaxation_energies": "Missed. 20 were too large by 0.17 eV on average (53% of the measured mean), as an offset and not a factor, and the other hybrids' were larger still. In GaN about 0.07 eV of that comes from how the measured ones are defined. Changes within a host were good to 28%, and those over 0.1 eV had the right sign in 96% of pairs. Ten phonon energies were 37% too low, largely as they leave out the ions beyond the cell.", "light": "Missed. All 16 energies were too low, by 0.45 eV on average (17%; DD-r²SCAN's missed by 12% and HISS's by 11%) and by up to 1.3 in ZnO, though changes over 0.2 eV within a host all had the right sign. Ten widths in GaN were within 11% on average, but their order was unreliable.", "cross_sections": "Missed badly. 30 of 44 got a value. The 16 that release under three times their relaxation energy were off by a median factor of 10, and by up to 10⁵. The other 14 were off by a median factor of about 6,000, and by up to 10¹⁰ or more, nearly all too low, as were all 7 at attractive centres.", "barriers": "Missed. The cross-sections' own had a value for only 11, which missed by 0.02 eV on average, or as much as their size. Of the 16 classical barriers on the curves, 8 were under 0.1 eV, and the rest were 0.12 to 2.3 eV. So a high barrier or a small cross-section here doesn't show that the real capture is slow."}, "known_error": "A random sample, of 69 levels of 25 defects, was repeated in HSE06 in a cell about twice as large, at one k-point. In gaps over 2 eV the levels moved by 0.3% of the gap on average, the relaxation energies by 1.5% of their mean and the barriers by 5% of theirs. In narrower gaps those were 1.3%, 7% and 27%, the last mostly in a few cases. Cross-sections typically moved under twofold, but at worst by over 10⁵ (in Ge). By the later, fuller set of those repeats, about one in nine distances between the minima, and one in seven Huang–Rhys factors, moved by 10% or more. Searching 26 crossings in all coordinates changed their barriers by about 20% of their mean, and lowered 5 by over 0.1 eV. In a small cell, VASP's HSE06 repeated 172 sums of the two relaxation energies to 0.3% of their mean in the wider gaps, and to 0.5% in the narrower. In one more it ended in another electronic state, and was 55% higher. A barrier that rests on an extended curve is rough. Searching 61 defects again, with three times the random moves, found a lower state at 7 of their 183 stable charges (4%).", "definitions": "Q is the mass-weighted distance along the straight line from the higher charge's minimum (x = 0) to the lower's (x = 1). A charge's relaxation energy is its energy at the other's structure above its own minimum. Its phonon energy is from the cell's curvature along Q about that minimum, and its Huang–Rhys factor counts the phonons in its relaxation. A barrier on the curves is the least classical energy at which the two states meet, with the carrier at its band's edge. Tunnelling or a crossing off the line can make a real activation energy far lower, and a repulsive centre's field adds to it. Marcus's is (released − λ)²/4λ, for the mean relaxation energy λ, where the two are within twofold. A capture is inverted if it releases more than the final charge's relaxation energy. Light's energies are vertical ones, between the level and that band's edge. They're given where they lie in the gap and both charges keep the carrier on the defect, and don't show that it glows. A width is at half height, for a Gaussian. It takes one vibration along the line for all those in the cell, and so is narrower than they would give wherever soft and stiff ones both take part. A cross-section is for direct capture by many phonons alone, into one final structure, and is the coefficient over √(3kT/m), with the density-of-states mass. It leaves out capture through excited or hydrogen-like states, other vibrations, Auger capture and light, so a real one can be far larger. The carrier is taken to be in its band, though many oxides trap holes by themselves. A host's atom between the sites, with an empty site beside it, has sometimes just swung aside by about 1 Å, with its bonds whole. A small v is a vacancy.", "notes_with_values_in_HSE06_unless_they_name_another_method": ["In this host HSE06 traps a hole with no defect, about 0.11 eV from its band's edge. So a defect binds one only by as much as its level is deeper than that.", "Some of these results are doubtful; see the notes after them."], "band_gap_eV": {"HSE06": 5.72, "DD-r²SCAN": 6.58, "HISS": 6.58, "r²SCAN": 4.59}, "level_above_valence_band_eV": {"HSE06": 5.37, "DD-r²SCAN": 5.88, "HISS": 6.14, "r²SCAN": 4.5}, "distance_between_the_minima_u½Å": {"HSE06": 2.5, "DD-r²SCAN": 2.68, "HISS": 2.69, "r²SCAN": 2.36}, "longest_move_of_an_atom_Å": {"HSE06": 0.18, "DD-r²SCAN": 0.2, "HISS": 0.2, "r²SCAN": 0.17}, "part_of_each_relaxation_energy_from_ions_beyond_the_cell_eV": 0.28, "states": [{"charge": 0, "net_spin_μB": 0, "structure_in_HSE06": "One Si lies 0.76 Å from a 7-fold site of Hf, with 3 O at 1.61 to 1.64 Å and 1 S at 2.12 Å. One S lies 0.52 Å from a 4-fold site of O, with 1 Si at 2.12 Å, 3 Hf at 2.53 to 2.66 Å and 8 O at 2.69 to 3.12 Å. Those two atoms are 2.12 Å apart. Only an atom's twelve nearest neighbours are counted, and others may be as near as the last.", "relaxation_energy_eV": {"HSE06": 1.11, "DD-r²SCAN": 1.26, "HISS": 1.31, "r²SCAN": 0.98}, "phonon_energy_meV": {"HSE06": 33, "DD-r²SCAN": 34, "HISS": 35, "r²SCAN": 32}, "Huang_Rhys_factor": {"HSE06": 28.0, "DD-r²SCAN": 32.0, "HISS": 33.0, "r²SCAN": 25.0}}, {"charge": -1, "net_spin_μB": 1, "structure_in_HSE06": "One Si lies 0.67 Å from a 7-fold site of Hf, with 3 O at 1.66 to 1.70 Å and 1 S at 2.26 Å. One S lies 0.38 Å from a 4-fold site of O, with 1 Si at 2.26 Å, 3 Hf at 2.47 to 2.50 Å and 8 O at 2.73 to 3.05 Å. Those two atoms are 2.26 Å apart. Only an atom's twelve nearest neighbours are counted, and others may be as near as the last.", "relaxation_is_a_rough_one_from_an_extended_curve_in": "HSE06, DD-r²SCAN, HISS and r²SCAN", "relaxation_energy_eV": {"HSE06": 0.92, "DD-r²SCAN": 0.93, "HISS": 0.94, "r²SCAN": 0.75}, "phonon_energy_meV": {"HSE06": 31, "DD-r²SCAN": 32, "HISS": 33, "r²SCAN": 29}, "Huang_Rhys_factor": {"HSE06": 24.0, "DD-r²SCAN": 23.0, "HISS": 23.0, "r²SCAN": 20.0}}], "electron_capture": {"reaction": "S_O–Si_Hf(0) + e⁻ → S_O–Si_Hf(-1)", "centre": "neutral", "energy_released_eV": {"HSE06": 0.35, "DD-r²SCAN": 0.7, "HISS": 0.44, "r²SCAN": 0.09}, "barrier_rests_on_an_extended_curve_in": "HSE06, DD-r²SCAN, HISS and r²SCAN", "barrier_on_the_curves_eV": {"DD-r²SCAN": 0.02, "HISS": 0.09}, "Marcus's_barrier_eV": {"HSE06": 0.11, "DD-r²SCAN": 0.03, "HISS": 0.11, "r²SCAN": 0.17}, "absorbed_light_that_frees_the_carrier_eV": {"HSE06": 1.46, "DD-r²SCAN": 1.96, "HISS": 1.75, "r²SCAN": 1.07}, "doubts_on_the_cross_section": "A value over 2.7e-14 cm² passes what s-wave scattering allows at 300 K, so it only shows that the capture is very fast.", "direct_multiphonon_cross_section_at_300_K_cm²": {"HSE06": 7.1e-15, "DD-r²SCAN": 1.8e-13, "HISS": 1.2e-14, "r²SCAN": 5.4e-16}, "its_range_among_the_hybrids_in_decades": 1.4, "in_HSE06": {"coupling_eV_per_u½Å": 0.12, "coupling_taken_at": "S_O–Si_Hf(-1)", "Sommerfeld_factor_at_300_K": 1.0, "coefficient_at_300_K_cm³_per_s": 6.6e-08, "cross_section_cm²": {"150 K": 3.2e-15, "450 K": 1.1e-14}, "its_activation_energy_near_300_K_eV": 0.03}}, "hole_capture": {"reaction": "S_O–Si_Hf(-1) + h⁺ → S_O–Si_Hf(0)", "centre": "attractive", "energy_released_eV": {"HSE06": 5.37, "DD-r²SCAN": 5.88, "HISS": 6.14, "r²SCAN": 4.5}, "barrier_on_the_curves_eV": {"HSE06": "over 2.5", "DD-r²SCAN": "over 2.5", "HISS": "over 2.5", "r²SCAN": "over 2.5"}, "Marcus's_barrier_eV": {"HSE06": "over 2.5", "DD-r²SCAN": "over 2.5", "HISS": "over 2.5", "r²SCAN": "over 2.5"}, "emitted_light_eV": {"HSE06": 4.26, "DD-r²SCAN": 4.62, "HISS": 4.83, "r²SCAN": 3.52}, "its_width_at_0_K_eV": {"HSE06": 0.54, "DD-r²SCAN": 0.57, "HISS": 0.58, "r²SCAN": 0.52}, "doubts_on_the_cross_section": "In HSE06 the capture releases over three times its relaxation energy, where one vibration gives far too little, and other routes usually take over. An attractive centre often captures much faster through its hydrogen-like states.", "direct_multiphonon_cross_section_at_300_K_cm²": {"HSE06": "under 1e-24", "DD-r²SCAN": "under 1e-24", "HISS": "under 1e-24", "r²SCAN": "under 1e-24"}, "in_HSE06": {"coupling_eV_per_u½Å": 0.0062, "coupling_taken_at": "S_O–Si_Hf(-1)", "Sommerfeld_factor_at_300_K": 15.0}}, "agreement_between_methods": {"the_level_lies": {"in the gap's upper half": "HSE06, DD-r²SCAN, HISS and r²SCAN"}, "the_lower_barrier_on_the_curves_is": {"the electron's": "HSE06, DD-r²SCAN, HISS and r²SCAN"}, "the_electron's_capture_is": {"not inverted": "HSE06, DD-r²SCAN, HISS and r²SCAN"}, "the_hole's_capture_is": {"inverted": "HSE06, DD-r²SCAN, HISS and r²SCAN"}, "range_of_λ_among_the_hybrids_as_percent_of_its_mean": 10}, "atoms_in_HSE06": {"orbital_that_takes_the_carrier": "By Löwdin's projections at x = 0.5 and one k-point, which can make like atoms differ, it has 32% on Si1 (mostly s), 9% on Hf3 (mostly d), 8% on Hf2 (mostly d), 8% on S1 (mostly p) and 6% on Hf1 (mostly d), and 6% on the half of the atoms that is furthest from the defect.", "bonds_and_near_distances_that_change_most_Å_from_0_to_-1": ["Hf3–S1 2.659 → 2.505", "Si1–S1 2.118 → 2.257", "Hf2–S1 2.537 → 2.466", "Hf1–S1 2.533 → 2.472", "O7–Hf4 2.277 → 2.218", "O3–Si1 1.641 → 1.698"], "columns": "atom | place at x = 0, in Å from the defect's middle | move to x = 1, in Å | moments at x = 0 and 1, in μB | Bader charges likewise", "nearest_atoms": ["Si1 | 0.58 0.61 0.64 | -0.11 0.05 0.06 | 0.00 0.35 | 3.19 2.65", "S1 | -0.58 -0.61 -0.64 | 0.01 -0.11 -0.11 | 0.00 0.15 | -1.30 -1.25", "O1 | 1.00 1.94 -0.19 | 0.06 -0.01 -0.02 | 0.00 0.04 | -1.56 -1.55", "O2 | 1.79 -0.48 0.75 | -0.08 0.01 0.03 | 0.00 0.01 | -1.54 -1.53", "O3 | 0.60 1.06 2.21 | 0.09 0.13 0.08 | 0.00 0.05 | -1.54 -1.53", "Hf1 | -2.44 -2.13 0.19 | 0.03 0.02 -0.04 | 0.00 0.04 | 2.71 2.69", "Hf2 | -1.99 0.17 -2.60 | 0.02 -0.04 0.00 | 0.00 0.04 | 2.72 2.68", "Hf3 | 0.34 -2.59 -2.15 | -0.03 0.01 -0.03 | 0.00 0.07 | 2.72 2.68", "O4 | -1.46 1.81 -1.39 | 0.01 -0.03 0.03 | 0.00 0.01 | -1.36 -1.36", "O5 | -1.43 -1.24 1.86 | 0.02 0.03 -0.02 | 0.00 0.01 | -1.35 -1.35", "O6 | -1.80 1.66 1.56 | -0.06 0.05 0.08 | 0.00 0.04 | -1.38 -1.38", "O7 | -0.39 -1.09 -3.50 | 0.04 0.00 -0.08 | 0.00 0.01 | -1.42 -1.42", "Hf4 | 0.73 0.47 -4.73 | 0.00 0.00 -0.01 | 0.00 0.00 | 2.77 2.77"]}, "curves_in_HSE06": {"columns": "x | Q in u½Å | the cell's energy in eV above its own minimum, of S_O–Si_Hf(0) | of S_O–Si_Hf(-1). Brackets mark a point that the curve leaves out, as one charge's electrons are changing their state there or before it, and a dash one that wasn't obtained.", "points": ["-1.78 | -4.46 | 2.598 | –", "-1.30 | -3.27 | 1.398 | –", "-0.85 | -2.13 | 0.599 | (1.055)", "-0.41 | -1.03 | 0.140 | (0.606)", "0.00 | 0.00 | 0.000 | (0.422)", "0.25 | 0.63 | 0.052 | (0.303)", "0.50 | 1.25 | 0.207 | 0.155", "0.75 | 1.88 | 0.465 | 0.043", "1.00 | 2.50 | 0.825 | 0.000", "1.47 | 3.67 | 1.763 | 0.167", "1.87 | 4.69 | 2.861 | 0.612", "2.30 | 5.77 | 4.286 | 1.404", "2.76 | 6.90 | 6.070 | 2.600"]}, "host_crystal": {"primitive_cell_Å": ["5.1136 0.0000 -0.0068", "0.0000 5.1816 0.0000", "-0.8647 0.0000 5.2237"], "supercell_matrix": [[-1, 2, -1], [1, 2, 1], [2, -1, -1]], "nearest_image_Å": 12.4, "means_over_directions_in_r²SCAN": {"optical_permittivity": 4.55, "static_permittivity": 17.6, "mean_longitudinal_optical_phonon_meV": 83}, "masses_of_one_band_and_valley_in_HSE06": {"electron": {"density_of_states": 1.6, "harmonic_mean": 1.3}, "hole": {"density_of_states": 3.1, "harmonic_mean": 2.7}}}, "notes_on_the_results": {"notes_with_values_in_HSE06_unless_they_name_another_method": ["This S_O–Si_Hf(0) lies 0.09 eV above the lowest that was found at that charge, and so is metastable. The level between the two charges' lowest states is at 5.46 eV from the valence band's edge.", "S_O–Si_Hf(-1) is never the lowest charge (a negative U), by at least 0.09 eV: 0 and -2 are equal at 5.37 eV from the valence band's edge."]}, "run_times": ["HSE06 relaxation and search for lower electronic states in our DFT code, 4 runs (144 atoms): 32 to 44 s each on one H100.", "HSE06 in our DFT code: both charges' relaxations, the points of both curves, and the searches for lower electronic states (144 atoms): 223 s on one H100.", "HSE06 relaxation of the perfect supercell, and band edges in the primitive cell, in our DFT code (144 atoms): 19 s on one H200.", "HSE06 electron–phonon couplings with the band edges in our DFT code (144 atoms): 131 s on one H100.", "DD-r²SCAN in our DFT code: both charges' relaxations, the points of both curves, and the searches for lower electronic states (144 atoms): 292 s on one H100.", "DD-r²SCAN relaxation of the perfect supercell, and band edges in the primitive cell, in our DFT code (144 atoms): 17 s on one H200.", "HISS in our DFT code: both charges' relaxations, the points of both curves, and the searches for lower electronic states (144 atoms): 277 s on one H100.", "HISS relaxation of the perfect supercell, and band edges in the primitive cell, in our DFT code (144 atoms): 49 s on one H200.", "r²SCAN in our DFT code: both charges' relaxations, the points of both curves, and the searches for lower electronic states (144 atoms): 1,353 s on 32 vCPUs (AMD EPYC 9755).", "r²SCAN relaxation of the perfect supercell, and band edges in the primitive cell, in our DFT code (144 atoms): 20 s on 32 vCPUs (AMD EPYC)."]}